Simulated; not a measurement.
{"formula": "Ca4PdZn", "space_group": "P4/mmm", "property": "plasma frequency and Fermi velocity", "method": {"name": "r²SCAN", "program": "The DFT code and BoltzTraP2 26.3.1", "known_error": "In our tests on 28 metals, its plasma frequencies missed the measured ones by 13% in the median and were mostly too high, most of all in the magnets Fe and FeSn, at 1.7 and 2.6 times the measured."}, "notes": ["BoltzTraP2 interpolated the bands from 1937 irreducible k-points. The sums over the Fermi surface are at 300 K, without spin–orbit coupling. The plasma frequency is Drude's, unscreened. All electrons are taken to have one mean free path λ, which isn't calculated. Correlations that make electrons heavier are left out."], "values": {"plasma_frequency_eV": 3.93, "rms_fermi_velocity_1e5_m_per_s": 5.2, "resistivity_times_mean_free_path_1e-16_ohm_m2": 19.0, "lowest_plasma_frequency_eV": 3.64, "highest_plasma_frequency_eV": 4.45, "resistivity_times_mean_free_path_along_best_axis_1e-16_ohm_m2": 16.6, "resistivity_times_mean_free_path_along_worst_axis_1e-16_ohm_m2": 20.4}, "structure": {"cell": {"a": 3.635, "c": 13.271}, "sites": [["Ca", "2g", 0, 0, 0.3649], ["Ca", "2h", 0.5, 0.5, 0.1259], ["Pd", "1a", 0, 0, 0], ["Zn", "1d", 0.5, 0.5, 0.5]], "relaxed_in": "r²SCAN", "starting_structure": "a calculated one from the Alexandria database"}, "ground_state": {"method": "r²SCAN", "program": "dft", "energy_above_hull_meV_per_atom": 46, "magnetic_order": "none"}, "notes_on_the_results": {"notes": ["The plasma frequency is 3.64 eV in the ab plane and 4.45 along c, with a root mean square of 3.93. On their own k-mesh, these sums have 0.64 states per eV and atom at the Fermi level.", "The resistivity times λ is 20.4 × 10⁻¹⁶ Ω m² in the ab plane and 16.6 along c, with a harmonic mean of 19.0."]}, "run_times": {"this_property": ["r²SCAN single point with band energies, 2 runs (6 atoms, 256 k-points): 16 s (bands at 57 k-points) and 24 s (bands at 128 k-points) on 4 vCPUs (Intel Xeon).", "r²SCAN single point with band energies, 7 runs (6 atoms, 256 k-points): from 8 s (bands at 320 k-points) to 37 s (bands at 1,937 k-points) on 16 vCPUs (Intel Xeon), summing to 2.0 min.", "BoltzTraP2, band interpolation and Boltzmann transport, 5 runs (6 atoms): from 7 s (6 bands, 128 irreducible k-points) to 31 s (6 bands, 1,937 irreducible k-points) on 4 vCPUs (Intel Xeon), summing to 66 s.", "Together these used 39 vCPU-minutes."]}}